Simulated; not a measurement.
{"step": "Si• + H₂ → Si–H + H", "site": "a dangling bond on Si, backed by three C", "place": "0.7 Å into the 4H-SiC from interface 1, the Si face, (0001), of 4H-SiC under nitrided SiO₂", "stack": "nitrided SiO₂ on the polar faces of 4H-SiC", "series": ["a molecule that passivates one dangling bond and frees an H atom (at H183, a dangling bond on Si, backed by three C) in a stack of nitrided SiO₂ on the polar faces of 4H-SiC, by the molecule", "the step X• + H₂ → X–H + H (X is the site's own atom), at the dangling bonds in a stack of nitrided SiO₂ on the polar faces of 4H-SiC"], "model": "The clean cell has 283 atoms and is 11.1 × 11.1 Å in the plane. It repeats 15 Å of 4H-SiC and 12 Å of amorphous SiO₂, with no vacuum. In the plane the 4H-SiC has r²SCAN's lattice constant (a = 3.078 Å). The film is one small, fully bonded network of about 2.3 g/cm³, which stands in for the glass. It has five N atoms near interface 1, but its band edges and permittivity are taken as the pure oxide's. Interface 1 has six Si–O and five Si–N bonds to the film, with one C adatom on three Si. Interface 2 has three C–Si and three C–O bonds to the film, with eight threefold N atoms in place of C. The cell is one of 48 networks that were annealed by switching bonds under a model of springs, with three H atoms on chosen sorts of site. The learned potential PET-MAD relaxed the lowest, and r²SCAN chose among eight for a low energy, a clean gap, a small field in the channel and a usual density. The cell was aged until 47 anneals and pushes with PET-MAD proposed nothing that r²SCAN put 0.01 eV lower. r²SCAN then relaxed its atoms and its period. A real interface has many local structures, and this is only one.", "method": "Plane-wave PAW DFT in our DFT code, with waves that fade out about a cutoff of 510 eV and end at 561, the one k-point (¼, ¼, ¼) and 0.01 eV of Gaussian smearing. A model of springs sketched routes for this step, with its possible partners and the sides from which they meet. PET-MAD and another learned potential followed those, and proposed 3 routes. The meta-GGA r²SCAN took a single point at each one's top, and relaxed the ends of each, with all atoms free in a fixed lattice. It ran a climbing-image nudged elastic band of five inner images on 1 of them. The screened hybrid HSE06 then relaxed that route's ends and band again. The values in the double range-separated hybrid HISS and the long-range corrected hybrid LC-ωPBE are single points on HSE06's structures. The values in r²SCAN+rVV10 and the GGA RPBE are single points on r²SCAN's structures. The periodic images of each stage's fitted dipole are removed by this study's own model of layered dielectrics. Every functional's start, top and end were solved with a search for lower electronic states. This is one step at one site of one model, and another mechanism can be lower. The energies have no vibrations, tunnelling or temperature.", "known_errors": "Against 10 measured activation energies of H₂'s reaction with dangling bonds and of the H's loss, with zero-point terms, HSE06 was 0.35 eV off on average (16% of their size). That missed our marks, but beat predicting no change between like cases. The others' mean misses were: HISS 0.36 eV (17%), r²SCAN 0.39 eV (18%). At the Si and Ge of a channel, its barriers counted from H₂ in the gas were on average 0.33 eV too low (21%), and its energies to free an H atom 0.48 eV too high (18%). Some of the measured barriers count from H₂ dissolved in the oxide, which could move that first error by 0.1 eV (6%) either way. Those are all in Si, SiGe, SiC or SiO₂, and no other material's, passivant's or step's energy was checked. In 162 cases drawn at random, a wider search from another seed found a top over 0.1 eV lower in r²SCAN for 11, by up to 1.05 eV (65% of its barrier). In 124 cases, VASP's r²SCAN barrier on the same structures differed by 0.01 eV on average (0.9%). A site alone was relaxed once from the clean stack's structure, with no search for lower forms. ", "notes": ["In HSE06 the end lies under 0.03 eV below the top, and so is hardly a minimum.", "In r²SCAN the end reacted as it relaxed, so it was relaxed again with H284–H285 held apart, at about a learned potential's distance. It is no minimum, and energies that count from it depend on that distance.", "In r²SCAN the program warned that the band's barrier is doubtful.", "In r²SCAN no point of the path is higher than its end, which stands for the top."], "conventions": "The reaction energy is the end's less the start's. Each is this route's own local minimum, with the reactants or the products side by side, and their lowest form can lie well under it. Atoms keep their numbers in the clean stack, but for added ones and the site's own H, which follow those, and z runs across the layers. Each near atom is given in one periodic image, so a bond may cross the cell's edge. An IAO charge is an atom's charge in our DFT code's intrinsic atomic orbitals.", "bonds_in_HSE06": {"broken": ["H284–H285"], "formed": ["Si177–H284"]}, "barrier_eV": {"HSE06": 0.61, "HISS": 0.59, "LC-ωPBE": 0.57, "r²SCAN": 0.6, "r²SCAN+rVV10": 0.59, "RPBE": 0.73}, "reverse_barrier_eV": {"HSE06": 0.01, "HISS": 0.05, "LC-ωPBE": 0.07, "r²SCAN": 0.0, "r²SCAN+rVV10": 0.0, "RPBE": 0.0}, "reaction_energy_eV": {"HSE06": 0.59, "HISS": 0.54, "LC-ωPBE": 0.5, "r²SCAN": 0.6, "r²SCAN+rVV10": 0.59, "RPBE": 0.73}, "eV over the neutral dangling bond alone and H₂ in the gas": {"start": {"HSE06": 0.24, "HISS": 0.21, "LC-ωPBE": 0.23, "r²SCAN": 0.16, "r²SCAN+rVV10": 0.05, "RPBE": 0.47}, "top": {"HSE06": 0.85, "HISS": 0.79, "LC-ωPBE": 0.8, "r²SCAN": 0.76, "r²SCAN+rVV10": 0.64, "RPBE": 1.2}, "end": {"HSE06": 0.84, "HISS": 0.75, "LC-ωPBE": 0.73, "r²SCAN": 0.76, "r²SCAN+rVV10": 0.64, "RPBE": 1.2}}, "eV over the neutral passivated site alone and a free H atom": {"start": {"HSE06": -0.43, "HISS": -0.39, "LC-ωPBE": -0.34, "r²SCAN": -0.62, "r²SCAN+rVV10": -0.69, "RPBE": -0.43}, "top": {"HSE06": 0.18, "HISS": 0.19, "LC-ωPBE": 0.23, "r²SCAN": -0.02, "r²SCAN+rVV10": -0.1, "RPBE": 0.3}, "end": {"HSE06": 0.16, "HISS": 0.15, "LC-ωPBE": 0.16, "r²SCAN": -0.02, "r²SCAN+rVV10": -0.1, "RPBE": 0.3}}, "reaction_energy_between_the_separated_parts_eV": {"HSE06": 0.68, "HISS": 0.6, "LC-ωPBE": 0.57, "r²SCAN": 0.78, "r²SCAN+rVV10": 0.75, "RPBE": 0.9}, "agreement_of_the_functionals": {"spread_of_the_barrier": "0.16 eV, or 26% of HSE06's barrier", "all_give_the_reaction_energy_one_sign": true}, "paths": {"HSE06": {"distance_along_it_angstrom": [0.0, 0.44, 0.92, 1.4, 2.01, 2.48, 2.93], "uncorrected_energy_eV": [0.0, 0.01, 0.02, 0.03, 0.19, 0.61, 0.59], "lengths_angstrom": {"Si177–H284": [3.16, 2.77, 2.6, 2.34, 1.94, 1.52, 1.48], "H284–H285": [0.74, 0.74, 0.75, 0.75, 0.79, 1.44, 1.87]}}, "r²SCAN": {"distance_along_it_angstrom": [0.0, 0.43, 0.93, 1.42, 1.99, 2.38, 2.91], "uncorrected_energy_eV": [0.0, 0.01, 0.02, 0.04, 0.18, 0.57, 0.6], "lengths_angstrom": {"Si177–H284": [3.24, 2.87, 2.6, 2.34, 1.97, 1.57, 1.49], "H284–H285": [0.74, 0.74, 0.75, 0.75, 0.79, 1.28, 1.88]}}}, "hydrogen's_vibrations_in_r²SCAN": {"moving_atoms_with_all_others_held": ["H284", "H285"], "harmonic_modes_per_cm": {"start": [216, 260, 329, 413, 523, 4428], "top": [171, 314, 482, 750, 807, 2097], "end": [171, 314, 482, 750, 807, 2097], "H₂ in the gas": [4437]}, "zero_point_energy_to_add_eV": {"barrier": {"H": -0.096, "D": -0.068}, "top_over_H₂_in_the_gas": {"H": 0.01, "D": 0.01}, "reverse_barrier": {"H": 0.0, "D": 0.0}, "reaction_energy": {"H": -0.096, "D": -0.068}}}, "rates": {"about": "Estimates as (kT/h) exp(−barrier/kT), with any zero-point term above, and with no entropy or tunnelling. They are for atoms that already lie as at that end, so the supply of a reactant isn't in them. A barrier under 0.15 eV has none, nor has a path with no top between its ends, or an end that is held or that lies over a dip. The isotope ratio is from the harmonic partition functions of the modes above. An error of 0.1 eV is a factor of 18 at 125 °C, and of 6 at 400 °C.", "forward at 125 °C": {"log10_per_second": {"HSE06": 6.4, "HISS": 6.7, "LC-ωPBE": 6.9}, "spread_in_decades": 0.5}, "forward at 400 °C": {"log10_per_second": {"HSE06": 9.3, "HISS": 9.4, "LC-ωPBE": 9.6}, "spread_in_decades": 0.3}}, "electrons_in_HSE06": {"gap of 4H-SiC, eV": 3.13, "start": {"iao_charges": {"H284": 0.0, "H285": 0.01, "Si177": 0.74}, "hirshfeld_spins": {"Si177": 0.56}, "localised orbitals over the valence edge of 4H-SiC": [{"eV": 1.1, "spin": "up", "filling": 1.0, "largest_shares": {"Si177": 0.47, "C161": 0.08}}, {"eV": 3.38, "spin": "down", "filling": 0.0, "largest_shares": {"Si177": 0.38}}]}, "top": {"iao_charges": {"H284": -0.11, "H285": -0.01, "Si177": 0.91}, "hirshfeld_spins": {"H285": 0.63, "Si177": 0.1}, "localised orbitals over the valence edge of 4H-SiC": [{"eV": 0.03, "spin": "up", "filling": 1.0, "largest_shares": {"H285": 0.44, "H284": 0.16, "Si177": 0.07}}]}, "end": {"iao_charges": {"H284": -0.12, "H285": 0.01, "Si177": 0.91}, "hirshfeld_spins": {"H285": 0.72}}}, "ends_in_HSE06": {"start": [{"atom": "H284", "bonds_angstrom": {"H285": 0.742}}, {"atom": "H285", "bonds_angstrom": {"H284": 0.742}}, {"atom": "Si177", "bonds_angstrom": {"C163": 1.892, "C161": 1.9, "C164": 1.902}, "bond_angles_degrees": [109.7, 111.0, 112.1]}], "end": [{"atom": "H284", "bonds_angstrom": {"Si177": 1.484}}, {"atom": "H285", "bonds_angstrom": {}}, {"atom": "Si177", "bonds_angstrom": {"H284": 1.484, "C163": 1.892, "C161": 1.896, "C164": 1.899}, "bond_angles_degrees": [107.2, 108.9, 108.9, 110.0, 110.2, 111.5]}]}, "near_atoms_in_HSE06_angstrom": {"start": {"H285": [-0.24, 0.2, 0.08], "H284": [0.47, 0.03, 0.22], "O263": [-0.83, -1.41, 2.04], "O251": [1.82, 1.73, -1.15], "N188": [-0.88, 2.48, -1.05], "Si177": [-0.04, -0.77, -2.8], "O226": [1.45, -2.25, 1.03], "Si199": [0.75, 2.82, -0.54], "O272": [-0.73, 1.29, 2.61], "O266": [0.72, 2.92, 1.04], "N186": [2.75, -1.24, -1.05], "O273": [3.05, 0.68, 1.1], "C164": [0.37, 0.99, -3.39], "O232": [1.21, -3.56, -1.19], "C161": [-1.78, -1.31, -3.31], "C163": [1.27, -1.98, -3.44], "Si174": [-3.06, -0.04, -2.8], "Si179": [2.93, -1.44, -2.77], "Si176": [0.92, -3.7, -2.81], "Si149": [0.38, 0.97, -5.28], "Si146": [-1.76, -1.28, -5.23], "Si148": [1.25, -1.98, -5.3]}, "top, those over 0.1 Å from the start": {"H285": [0.0, 0.0, 0.0], "H284": [-0.03, -0.7, -1.26]}, "end, those over 0.1 Å from the start": {"H285": [0.25, 0.2, 0.29], "H284": [-0.03, -0.77, -1.29]}}, "run_times": ["r²SCAN relaxation in our DFT code (283 atoms): 42 s on 16 vCPUs (AMD EPYC).", "r²SCAN single point with a search for lower states in our DFT code, 4 runs (282 to 284 atoms): 96 to 303 s each on 16 vCPUs (AMD EPYC, Intel Xeon).", "sketches of the reaction's routes from a model of springs: 3 s on 2 vCPUs (Intel Xeon).", "searches for saddles and their ends with a learned potential, and not DFT (284 atoms): 33 s on one shared H100.", "r²SCAN single point in our DFT code, 3 runs (284 atoms): 57 to 159 s each on 16 vCPUs (AMD EPYC, Intel Xeon).", "r²SCAN relaxation of a reaction's end in our DFT code, 10 runs (282 to 284 atoms): 91 to 603 s each on 16 vCPUs (AMD EPYC, Intel Xeon).", "search of the reaction's routes with the learned potential PET-MAD (284 atoms): 1,359 s on 16 vCPUs (AMD EPYC).", "r²SCAN elastic band in our DFT code (284 atoms): 2,032 s on 16 vCPUs (Intel Xeon).", "HSE06 relaxation in our DFT code (283 atoms): 272 s on 16 vCPUs (AMD EPYC).", "HSE06 single point with a search for lower states in our DFT code (283 atoms): 34 s on one H100.", "HSE06 relaxation of a reaction's end in our DFT code, 3 runs (282 to 284 atoms): 15 to 19 s each on one H200.", "HSE06 elastic band in our DFT code (284 atoms): 137 s on one H200.", "HSE06 single point with a search for lower states in our DFT code, 4 runs (282 to 284 atoms): 27 to 36 s each on one H200.", "HISS single point with a search for lower states in our DFT code, 5 runs (282 to 284 atoms): 44 to 105 s each on one H200.", "RPBE single point with a search for lower states in our DFT code, 4 runs (282 to 284 atoms): 114 to 158 s each on 16 vCPUs (AMD EPYC, Intel Xeon).", "r²SCAN+rVV10 single point with a search for lower states in our DFT code, 4 runs (282 to 284 atoms): 126 to 220 s each on 16 vCPUs (AMD EPYC, Intel Xeon).", "LC-ωPBE single point with a search for lower states in our DFT code, 5 runs (282 to 284 atoms): 62 to 80 s each on one H200.", "r²SCAN displacements of hydrogen in our DFT code, 2 runs (284 atoms): 395 to 505 s each on 16 vCPUs (AMD EPYC)."]}